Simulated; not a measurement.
{"formula": "MgPd4Ga3", "space_group": "R-3m", "property": "orbital make-up of the electronic states", "method": {"name": "r²SCAN, with Löwdin's projections of the states", "program": "our DFT code", "known_error": "In our tests on 61 crystals, our DFT code and VASP agreed within 0.05 eV on a centre and 1 point on a share nine times in ten, but another choice of orbitals often changes a share by 10 to 60% of itself, and typically moves a centre by 0.1 eV, or by 0.3 for an early metal's d and 0.7 for a metal's p."}, "notes": ["Our DFT code projects the states on free atoms' orbitals, made orthogonal by Löwdin's method, and our own script averages over energy, so counts and shares are approximate.", "A shell's centre is the mean energy of the middle 80% of its filled states, over all its element's atoms, and its marks are the means around their 10% and 90% points. Its count includes its share of the bonds, so a formally empty shell has one too.", "Energies are from the Fermi level, and states are counted down to −12 eV, or −17 for Ga 4s and Ga 4p. A shell may have gaps between its marks, so its centre is a mean and needn't be a level. Weight in a distant band can pull a mark far out, and the centre too.", "Densities of states are of both spins, and are converged to about 5%, except beside narrow peaks and in dips. Those at the Fermi level are averaged over about 0.1 eV, so beside a steep edge they take in its tail.", "The rest of the states lies in shells that aren't named, such as most elements' outer s, or in no orbital, as between the atoms. Most metals' empty p shells aren't projected on, so their neighbours' counts and shares take in part of that weight."], "caution": "The crystal's structure or ground state is in some doubt; see the notes after the results.", "structure": {"cell": {"a": 4.372, "c": 21.38}, "sites": [["Mg", "3a", 0, 0, 0], ["Pd", "6c", 0, 0, 0.1297], ["Pd", "6c", 0, 0, 0.3816], ["Ga", "3b", 0, 0, 0.5], ["Ga", "6c", 0, 0, 0.2552]], "relaxed_in": "r²SCAN", "starting_structure": "a calculated one from the Alexandria database"}, "values": {"filled_shells": {"Pd 4d": {"electrons_per_atom": 9.4, "centre_eV": -3.66, "lower_mark_eV": -5.4, "upper_mark_eV": -2.1}, "Ga 4s": {"electrons_per_atom": 1.1, "centre_eV": -7.54, "lower_mark_eV": -9.6, "upper_mark_eV": -2.6}, "Ga 4p": {"electrons_per_atom": 2.3, "centre_eV": -3.93, "lower_mark_eV": -7.5, "upper_mark_eV": -0.6}}, "states_at_the_fermi_level_per_eV_per_atom": 0.3, "mean_states_per_eV_per_atom_in_ranges_from_the_fermi_level": {"−1.5 to 0 eV": 0.35, "−0.3 to 0 eV": 0.3, "0 to 0.3 eV": 0.32, "0 to 1.5 eV": 0.28}, "shares_at_the_fermi_level_percent": {"Ga 4p": 39, "Pd 4d": 36, "Ga 4s": 11, "the rest": 14}, "states_at_the_fermi_level_per_eV_per_atom_of_its_element": {"Pd 4d": 0.21, "Ga 4s": 0.089, "Ga 4p": 0.31}}, "ground_state": {"method": "r²SCAN", "program": "our DFT code", "energy_above_hull_meV_per_atom": 31, "magnetic_order": "none"}, "notes_on_the_results": {"notes": ["Within 1.5 eV of the Fermi level the density of states, per eV and atom and averaged over about 0.1 eV, is highest (0.63) at −0.85 eV. It stays above half of that from −1.03 to −0.18 eV. Within 1.5 eV of the Fermi level it is lowest (0.15) at −1.45 eV.", "The remaining notes are on the crystal's structure and ground state.", "Another structure of this formula, one built by analogy with a form of Pd₄Ga₃Al, in space group R3, lies 18 meV per atom below the crystal."]}, "run_times": {"this_property": ["Our DFT code, r²SCAN single point with density of states (8 atoms, 10×10×10 k-mesh, 18×18×18 k-mesh for the density of states): 28 s on 16 vCPUs (Intel Xeon)."]}}